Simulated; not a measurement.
{"formula": "Ag2InGaTe4", "space_group": "I-42m", "property": "phonon spectrum", "method": {"name": "harmonic phonons by finite displacements in r²SCAN+rVV10", "program": "The DFT code for the forces and phonopy 4.13 for the interpolation, with our own scripts for the force constants and sums", "known_error": "In our tests of r²SCAN on insulators without moments, the highest optical frequency at Γ, without any longitudinal shift, was typically 1.3% from the measured one (91 crystals) and the entropy at 298 K 1.2% (62), with nine in ten within about 6 and 4%, but one soft polar mode was 30% too low."}, "notes": ["The force constants are from frozen waves at 4 distinct wavevectors, on a superlattice that is at least 12 Å across. The softest waves were calculated again with more k-points.", "The band gap in r²SCAN+rVV10 is too small for Born charges, so the LO–TO splitting is left out near Γ, and the top of each band of modes may be too low. So may the highest frequency, and any gap between the bands may be too wide or not be real.", "The sums over the modes are given whether or not the crystal survives to each temperature, and leave out anharmonicity and thermal expansion.", "An instability between the calculated wavevectors could be missed, as could a weak one to a uniform strain.", "The Debye temperature is that of a Debye spectrum with the same mean frequency, and can lie far from the usual one, which rests on the sound waves.", "The dispersion's lines are in the reciprocal axes of the conventional cell, and run from Γ up to the wave that doubles the primitive cell. A point with * is interpolated, which is least sure for the lowest branches, and can make a real mode imaginary. Without the LO–TO splitting, its longitudinal modes may be too low at ζ = 0, and any interpolated point is less sure.", "Wavevectors q are in the reciprocal axes of the conventional cell.", "The values leave out spin–orbit coupling.", "The remaining notes are on the crystal's structure and ground state.", "r²SCAN+rVV10 puts Cu's and Ag's filled d levels too high, so such a compound's gap is typically 0.6 to 1.1 eV too narrow, and can close.", "With spin–orbit coupling a gap in r²SCAN+rVV10 is usually too narrow, so it needn't be nearer the real one than the gap without."], "caution": "Some of these results are doubtful; see the notes after them.", "values": {"has_imaginary_modes": false, "highest_frequency_cm-1": 220, "optical_frequencies_at_gamma_cm-1": [30, 30, 34, 56, 56, 56, 113, 119, 119, 123, 128, 136, 136, 138, 158, 158, 158, 167, 187, 187, 212], "frequencies_at_zone_boundary_cm-1": {"q = (0, 0, 1)": [16, 26, 26, 37, 37, 45, 45, 46, 75, 80, 123, 123, 134, 135, 136, 136, 144, 151, 158, 158, 165, 190, 190, 220], "q = (1/2, 1/2, 0)": [21, 26, 31, 31, 32, 38, 49, 50, 95, 96, 103, 111, 134, 135, 136, 144, 146, 149, 158, 159, 170, 188, 192, 213], "q = (1/2, 0, 1/2)": [29, 30, 34, 34, 49, 51, 57, 59, 83, 86, 106, 109, 128, 132, 139, 142, 147, 148, 157, 164, 167, 193, 195, 201]}, "dispersion_cm-1": {"(ζ, 0, 0)": {"ζ = 0": [0, 0, 0, 30, 30, 34, 56, 56, 56, 113, 119, 119, 123, 128, 136, 136, 138, 158, 158, 158, 167, 187, 187, 212], "ζ = 1/4*": [19, 22, 33, 36, 41, 43, 49, 55, 59, 108, 112, 113, 127, 129, 137, 139, 140, 155, 157, 163, 166, 189, 191, 207], "ζ = 1/2*": [26, 33, 33, 35, 46, 53, 58, 59, 78, 94, 98, 114, 125, 132, 139, 143, 145, 149, 157, 164, 167, 193, 196, 200], "ζ = 3/4*": [21, 28, 31, 40, 44, 48, 48, 53, 81, 81, 107, 120, 129, 135, 139, 141, 143, 150, 158, 163, 164, 191, 194, 212], "ζ = 1": [16, 26, 26, 37, 37, 45, 45, 46, 75, 80, 123, 123, 134, 135, 136, 136, 144, 151, 158, 158, 165, 190, 190, 220]}, "(ζ, ζ, 0)": {"ζ = 0": [0, 0, 0, 30, 30, 34, 56, 56, 56, 113, 119, 119, 123, 128, 136, 136, 138, 158, 158, 158, 167, 187, 187, 212], "ζ = 1/8*": [14, 14, 29, 32, 34, 39, 52, 53, 59, 111, 113, 116, 126, 130, 136, 136, 140, 157, 158, 160, 167, 188, 189, 210], "ζ = 1/4*": [23, 30, 31, 37, 41, 45, 46, 58, 64, 102, 111, 113, 129, 130, 136, 139, 144, 153, 159, 163, 166, 190, 192, 206], "ζ = 3/8*": [25, 27, 34, 35, 39, 40, 46, 49, 83, 100, 107, 111, 132, 133, 136, 143, 148, 149, 158, 161, 168, 190, 192, 210], "ζ = 1/2": [21, 26, 31, 31, 32, 38, 49, 50, 95, 96, 103, 111, 134, 135, 136, 144, 146, 149, 158, 159, 170, 188, 192, 213]}, "(0, 0, ζ)": {"ζ = 0": [0, 0, 0, 30, 30, 34, 56, 56, 56, 113, 119, 119, 123, 128, 136, 136, 138, 158, 158, 158, 167, 187, 187, 212], "ζ = 1/4*": [11, 11, 21, 31, 31, 32, 54, 54, 55, 110, 119, 119, 124, 129, 136, 136, 139, 157, 158, 158, 167, 187, 187, 214], "ζ = 1/2*": [19, 19, 26, 33, 33, 41, 50, 50, 53, 102, 121, 121, 128, 131, 136, 136, 141, 155, 158, 158, 166, 188, 188, 216], "ζ = 3/4*": [19, 24, 24, 36, 36, 47, 47, 47, 61, 91, 122, 122, 133, 133, 136, 136, 143, 153, 158, 158, 165, 190, 190, 219], "ζ = 1": [16, 26, 26, 37, 37, 45, 45, 46, 75, 80, 123, 123, 134, 135, 136, 136, 144, 151, 158, 158, 165, 190, 190, 220]}}, "density_of_states": {"bin_width_cm-1": 20, "percent_of_modes": [1, 17, 16, 2, 5, 9, 14, 16, 8, 8, 4]}, "mean_frequency_cm-1": 109, "mean_frequency_by_element_cm-1": {"Ag": 82, "In": 111, "Ga": 156, "Te": 110}, "debye_temperature_of_the_mean_frequency_K": 209, "widest_gap_cm-1": 16, "branch_groups": [{"branches": 21, "range_cm-1": [0, 171], "kinetic_energy_percent": {"Te": 53, "Ag": 29, "In": 14}}, {"branches": 3, "range_cm-1": [187, 220], "kinetic_energy_percent": {"Ga": 67, "Te": 31}}], "zero_point_energy_meV_per_atom": 20.3, "vibrational_free_energy_meV_per_atom": {"50 K": 18, "100 K": 10, "200 K": -21, "298 K": -63, "600 K": -238, "1000 K": -529}, "vibrational_entropy_J_per_K_mol_atoms": {"50 K": 10.1, "100 K": 21.5, "200 K": 36.7, "298 K": 46.2, "600 K": 63.4, "1000 K": 76.1}, "isochoric_heat_capacity_J_per_K_mol_atoms": {"50 K": 12.6, "100 K": 19.8, "200 K": 23.4, "298 K": 24.2, "600 K": 24.8, "1000 K": 24.9}, "isochoric_specific_heat_at_298_K_J_per_g_K": 0.213, "mean_on_site_force_constant_N_per_m": {"Ag": 57, "In": 105, "Ga": 116, "Te": 113}, "rms_displacement_along_one_axis_at_298_K_Å": {"Ag": 0.185, "In": 0.133, "Ga": 0.125, "Te": 0.134}, "rms_displacement_along_one_axis_at_0_K_Å": {"Ag": 0.054, "In": 0.044, "Ga": 0.047, "Te": 0.043}, "rms_displacement_by_axis_at_298_K_Å": {"Ag": {"c": 0.191, "perpendicular to c": 0.182}, "In": {"c": 0.143, "perpendicular to c": 0.128}, "Ga": {"c": 0.128, "perpendicular to c": 0.123}, "Te": {"c": 0.126, "perpendicular to c": 0.138}}}, "structure": {"cell": {"a": 6.249, "c": 12.999}, "sites": [["Ag", "4d", 0, 0.5, 0.25], ["In", "2a", 0, 0, 0], ["Ga", "2b", 0, 0, 0.5], ["Te", "8i", 0.2372, 0.2372, 0.3763]], "relaxed_in": "r²SCAN+rVV10", "starting_structure": "a calculated one from the Alexandria database"}, "ground_state": {"method": "r²SCAN+rVV10", "program": "dft", "energy_above_hull_meV_per_atom": 18, "magnetic_order": "none"}, "notes_on_the_results": {"notes": ["With so small a gap the electrons are smeared by 0.15 eV, as a metal's are, which can put some of them across it.", "The zone's boundary is listed only where a wave doubles the cell. The softest mode there has 62% of its kinetic energy on Ag and 38% on Te. Ag moves furthest.", "The remaining notes are on the crystal's structure and ground state.", "Another structure of this formula, one from the Materials Project in space group I-4, lies 17 meV per atom below the crystal."]}, "run_times": {"this_property": ["r²SCAN+rVV10 single point (8 atoms, 8×8×8 k-mesh): 40 s on 4 vCPUs (AMD EPYC).", "r²SCAN+rVV10 single point, 47 runs: from 20 s (8 atoms, 1,024 k-points) to 3.3 min (16 atoms, 512 k-points) on 16 vCPUs (AMD EPYC), summing to 74 min.", "phonopy, phonon spectrum and thermal properties from given force constants (8 atoms): 2 s on 4 vCPUs (AMD EPYC).", "phonopy, phonon density of states from given force constants (8 atoms): 2 s on 4 vCPUs (AMD EPYC).", "phonopy, phonon dispersion from given force constants (8 atoms): 2 s on 4 vCPUs (AMD EPYC).", "Together these used 20 vCPU-hours."]}}